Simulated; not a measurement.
{"material": "amorphous Sb₃₉Ge₅Se₅₆", "nominal_atomic_percent": {"Ge": 5.0, "Sb": 39.0, "Se": 56.0}, "how_its_cells_were_made": "A learned potential (a NEP) cooled 6 melts of about 100 atoms (starting temperature 1200 K) at 0.7 K/ps, under 0.3 GPa, and another, PET-MAD, annealed them. VASP, in r²SCAN+rVV10 without spin, then relaxed each glass's atoms and volume at 0 K. The melts were cooled under a load, which was chosen to bring six trial glasses near their measured densities. So fast a quench leaves more disorder than a real glass has, and the composition may really crystallise or unmix.", "cells": 5, "density": {"method": "The volume that VASP's r²SCAN+rVV10 gave after the learned potential's quench.", "known_error": "It was about 4% under the measured density in 32 chalcogenide glasses and films.", "g_per_cm3": 5.15}, "thermal_conductivity": {"method": "Calculated by the harmonic theory of Allen and Feldman, in r²SCAN+rVV10 without spin, by our plane-wave PAW DFT code. That relaxed each cell's atoms again at its volume, to 0.003 eV/Å, and found its force constants by perturbation theory, at 300 eV and Γ. They were interpolated to 4×4×4 wavevectors, with the long-ranged forces of the Born charges. A mode's diffusivity sums its couplings to the others by the heat flux, and we gave that sum's delta function a Gaussian's standard deviation of 0.32 to 0.35 meV, which is four spacings of the lower half of the modes. The modes have Bose–Einstein statistics, and the structure is frozen at every temperature. Anharmonicity, the long free paths of sound waves, any electrons' heat and a film's interfaces are left out.", "known_error": "It usually reads low, and it failed its check on changes. For about 35 chalcogenide glasses and films at room temperature, it gave a median of about 0.75 of the measured value, and 0.6 to 1.15 for eight in ten. Most bulk selenides read about 0.7, as did Ge₂Sb₂Te₅, the best-measured film, while one laboratory's films and two Te-rich glasses mostly read high. It followed the changes among bulk Ge–Ga–Se glasses, but among like tellurides it did worse than assuming none. Other temperatures are unchecked, and many such glasses soften or crystallise below 600 K.", "numerical_tests": "In tests on about ten chalcogenide cells, another k-point moved the value at 300 K by up to 4%, and the recommended 500 eV by about 1% at most. Leaving out the Born charges' forces lowered it by 2 to 6%. VASP's force constants, with our own sum, gave 7% more in one cell. Twice the atoms moved GeSe₂'s by −1 ± 3%.", "cautions": ["Some of these results are doubtful; see the notes after them."], "at_300_k_w_per_m_k": 0.165, "its_standard_error_over_the_cells": 0.005, "by_cell_at_300_k_w_per_m_k": {"1": 0.159, "2": 0.163, "3": 0.168, "4": 0.181, "5": 0.154}, "thermal_diffusivity_at_300_k_mm2_per_s": 0.127, "by_temperature_w_per_m_k": {"100 K": 0.148, "150 K": 0.158, "200 K": 0.162, "250 K": 0.164, "300 K": 0.165, "400 K": 0.166, "500 K": 0.167, "600 K": 0.167}, "notes_on_the_results": {"cautions": ["In cell 5, some interpolated modes away from Γ are imaginary, and are left out."]}}, "minimum_thermal_conductivity": {"method": "Cahill and Pohl's formula, for comparison, with the speeds of sound from Voigt's averages of VASP's r²SCAN+rVV10 elastic constants. For those a learned potential proposed how the ions follow a strain.", "known_error": "It reads high. For about 35 chalcogenides, the value at 300 K was a median 1.3 times the measured one, and 1.1 to 2.1 for eight in ten. Such cells' Young's moduli average about 14% under the measured ones, so the speeds are probably a little low.", "longitudinal_and_transverse_speeds_km_per_s": [2.27, 1.21], "at_300_k_w_per_m_k": 0.26, "at_high_temperature_w_per_m_k": 0.27}, "thermodynamics": {"method": "Our harmonic sums over the same r²SCAN+rVV10 modes of our DFT code, at constant volume.", "known_error": "They weren't checked against measurements. They leave out anharmonicity, expansion, the glass transition and the configurational entropy.", "heat_capacity_j_per_g_k": {"100 K": 0.199, "150 K": 0.228, "200 K": 0.242, "250 K": 0.248, "300 K": 0.252, "400 K": 0.256, "500 K": 0.258, "600 K": 0.259}, "vibrational_entropy_at_300_k_j_per_k_and_mole_of_atoms": 44.6, "zero_point_energy_mev_per_atom": 22.4}, "vibrations": {"method": "Our sums over the same harmonic r²SCAN+rVV10 modes and Allen–Feldman diffusivities of our DFT code, with the cells pooled. A participation ratio is 1 where all atoms share a mode's energy equally.", "known_error": "They weren't checked against measurements. In four cells of various glasses, VASP's wavenumbers agreed within about 5 cm⁻¹ (root mean square). So small a cell describes the lowest band poorly, and overstates a localised mode's participation ratio.", "columns": ["per cent of the modes", "their mean diffusivity in mm²/s", "per cent of the conductivity at 300 K", "their mean participation ratio at Γ", "per cent of the infrared intensity at Γ, by the Born charges of every cell"], "by_wavenumber_per_cm": {"0 to 20": [2.6, 0.514, 11.0, 0.43, 0.9], "20 to 40": [9.7, 0.294, 23.1, 0.5, 2.6], "40 to 60": [12.8, 0.2, 20.7, 0.48, 4.2], "60 to 80": [12.6, 0.142, 14.5, 0.45, 6.1], "80 to 100": [11.4, 0.107, 9.8, 0.39, 8.2], "100 to 120": [7.2, 0.074, 4.3, 0.29, 7.2], "120 to 140": [4.4, 0.052, 1.8, 0.14, 7.0], "140 to 160": [5.1, 0.049, 1.9, 0.14, 12.8], "160 to 180": [7.1, 0.071, 3.9, 0.2, 19.2], "180 to 200": [9.9, 0.066, 4.9, 0.27, 13.8], "200 to 220": [9.8, 0.046, 3.4, 0.23, 8.0], "220 to 240": [3.2, 0.015, 0.4, 0.08, 2.2], "240 to 260": [0.9, 0.006, 0.0, 0.04, 2.2], "260 to 280": [1.8, 0.005, 0.1, 0.03, 3.0], "280 to 300": [1.2, 0.004, 0.0, 0.03, 2.0], "300 to 320": [0.3, 0.003, 0.0, 0.03, 0.6]}}, "dielectric_response": {"method": "Perturbation theory in r²SCAN+rVV10 by our DFT code, on one shifted k-point, with the ions' part from the harmonic modes at Γ. One soft mode can dominate that part in a cell, so these are medians over every cell.", "known_error": "These weren't checked against measurements, and defect levels in a quenched cell's gap can inflate them. In 99 chalcogenide cells the electronic constant was a median 6% above that of a method in VASP, and the static one 9%. In every cell, the program warned that the k-points may be too few for this response.", "electronic_dielectric_constant": 11.4, "static_dielectric_constant": 29.6, "mean_born_charges_e": {"Ge": 2.56, "Sb": 2.68, "Se": -2.08}}, "notes_on_the_results": {"remarks": ["One melt gave no relaxation. The relaxation stalled."]}, "run_times": ["r²SCAN+rVV10 relaxation, perturbation theory with a field and Allen–Feldman sums in our DFT code, 5 runs (98 to 102 atoms): 962 to 3,171 s each on 16 vCPUs (AMD EPYC)."]}